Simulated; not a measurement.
{"series": "Short-range repulsion between K and another atom", "what_changes": "the other atom's element", "about": "These values are gathered from the members' own records, and the series may have further members that aren't given here. A pair of members is compared in the methods that have both. The methods disagree on it if two put it in opposite orders, each by more than any stated margin, and it's otherwise too close to tell if one is within that margin. Signs are counted likewise. A percentage is null where the mean size is within the margin. Agreement between methods doesn't show that they're right.", "quantities": [{"quantity": "the closest approach at 10 eV, in Å", "methods_and_checks": [{"for": ["H", "Li", "Be", "B", "C", "N", "O", "F", "Ne", "Na", "Mg", "Al", "Si", "P", "S", "Cl", "Ar", "K", "Ca", "Sc", "Ti", "V", "Cr", "Mn", "Fe", "Co", "Ni", "Cu", "Zn", "Ga", "Ge", "As", "Se", "Br", "Kr", "Rb", "Sr", "Y", "Zr", "Nb", "Mo", "Ru", "Rh", "Pd", "Ag", "Cd", "In", "Sn", "Sb", "Te", "I", "Xe", "Ba", "La", "Lu", "Hf", "Ta", "W", "Re", "Os", "Ir", "Pt", "Au", "Hg", "Tl", "Pb", "Bi"], "about": "All-electron calculations in PySCF, spin-unrestricted, with scalar relativity (spin-free X2C), Gaussian nuclei, density fitting and no spin–orbit coupling. The basis is Dyall's uncontracted all-electron triple-zeta one, to which we added even-tempered diffuse functions, and d and f functions in its gaps. It has no counterpoise correction. Of the functionals, r²SCAN is the main one, and only ωB97M-V has a term for dispersion. At each distance r²SCAN searched the spins and the numbers of filled σ, π, δ and φ orbitals, in the like double-zeta basis, with real orbitals and the symmetry C2v. It moved one electron at a time, tried the neighbouring distances' configurations and orbitals, and tried opposite spins on the two atoms. The other methods ranked up to twelve of its configurations within 2 eV of its lowest, in that basis. Its own lowest few and each of theirs were then run in the triple-zeta basis, where each method gives its lowest. They all start from r²SCAN's orbitals, so they can miss a state that it puts higher or lacks, as where Hartree–Fock would part the two spins further, or slide into another of the same symmetry. No solution's stability was tested, so one may be a saddle point, and too high. For each free atom, up to eight within 2 eV were run in every method. A d-block atom was also run from every high-spin filling of its s and d orbitals, and of their hybrids. Under about 100 eV, Hartree–Fock then made a like search of its own for the pair, and gives the lower of its two results. MP2 and CCSD(T) weren't run on that search's states. The turning point of a head-on collision with that energy in the centre-of-mass frame, by interpolating each method's energies. MP2 and CCSD(T) freeze the inner shells of heavy pairs. Hartree–Fock has no correlation, so it's also tallied apart. Pairs of noble gases missed our check against 26 curves of 14 pairs, which were fitted to the scattering of fast beams between 1954 and 1974, and mostly come from one review (Leonas, Sov. Phys. Usp. 15, 266 (1973)). At the middles of those curves, from 0.4 to 78 eV, r²SCAN's closest approach is off by a mean 5.4% (the mark was 5%, the signed mean is +3.7% and the worst 13%), CCSD(T)'s by 5.4% and the ZBL formula's by 9.7%. In its changes between pairs, of a mean 0.61 Å, r²SCAN is off by 21% (the mark was a third), with the right sign in 219 of the 222 over 0.1 Å. Other pairs are unchecked."}, {"for": ["Tc"], "about": "All-electron calculations in PySCF, spin-unrestricted, with scalar relativity (spin-free X2C), Gaussian nuclei, density fitting and no spin–orbit coupling. The basis is Dyall's uncontracted all-electron triple-zeta one, to which we added even-tempered diffuse functions, and d and f functions in its gaps. It has no counterpoise correction. Of the functionals, r²SCAN is the main one, and only ωB97M-V has a term for dispersion. At each distance r²SCAN searched the spins and the numbers of filled σ, π, δ and φ orbitals, in the like double-zeta basis, with real orbitals and the symmetry C2v. It moved one electron at a time, tried the neighbouring distances' configurations and orbitals, and tried opposite spins on the two atoms. The other methods ranked up to twelve of its configurations within 2 eV of its lowest, in that basis. Its own lowest few and each of theirs were then run in the triple-zeta basis, where each method gives its lowest. They all start from r²SCAN's orbitals, so they can miss a state that it puts higher or lacks, as where Hartree–Fock would part the two spins further, or slide into another of the same symmetry. No solution's stability was tested, so one may be a saddle point, and too high. For each free atom, up to eight within 2 eV were run in every method. A d-block atom was also run from every high-spin filling of its s and d orbitals, and of their hybrids. Under about 100 eV, Hartree–Fock then made a like search of its own for the pair, and gives the lower of its two results. MP2 and CCSD(T) weren't run on that search's states. Since r²SCAN doesn't keep Tc's d⁵s², every method, with MP2 and CCSD(T), was also run under about 15 eV from the free atoms' Hartree–Fock orbitals, with Tc in that state and any spins opposed, and gives its lowest result. The turning point of a head-on collision with that energy in the centre-of-mass frame, by interpolating each method's energies. MP2 and CCSD(T) freeze the inner shells of heavy pairs. Hartree–Fock has no correlation, so it's also tallied apart. Pairs of noble gases missed our check against 26 curves of 14 pairs, which were fitted to the scattering of fast beams between 1954 and 1974, and mostly come from one review (Leonas, Sov. Phys. Usp. 15, 266 (1973)). At the middles of those curves, from 0.4 to 78 eV, r²SCAN's closest approach is off by a mean 5.4% (the mark was 5%, the signed mean is +3.7% and the worst 13%), CCSD(T)'s by 5.4% and the ZBL formula's by 9.7%. In its changes between pairs, of a mean 0.61 Å, r²SCAN is off by 21% (the mark was a third), with the right sign in 219 of the 222 over 0.1 Å. Other pairs are unchecked."}], "members": [{"member": "H", "r²SCAN": 0.953, "LDA": 0.936, "PBE0": 0.956, "ωB97M-V": 0.955, "Hartree–Fock": 1.001, "MP2": 0.967, "CCSD(T)": 0.96}, {"member": "Li", "r²SCAN": 1.266, "LDA": 1.24, "PBE0": 1.262, "ωB97M-V": 1.257, "Hartree–Fock": 1.299, "MP2": 1.264, "CCSD(T)": 1.258}, {"member": "Be", "r²SCAN": 1.304, "LDA": 1.289, "PBE0": 1.315, "ωB97M-V": 1.326, "Hartree–Fock": 1.345, "MP2": 1.335, "CCSD(T)": 1.335}, {"member": "B", "r²SCAN": 1.249, "LDA": 1.225, "PBE0": 1.254, "ωB97M-V": 1.262, "Hartree–Fock": 1.316, "MP2": 1.271, "CCSD(T)": 1.277}, {"member": "C", "r²SCAN": 1.21, "LDA": 1.179, "PBE0": 1.211, "ωB97M-V": 1.217, "Hartree–Fock": 1.301, "MP2": 1.227, "CCSD(T)": 1.234}, {"member": "N", "r²SCAN": 1.178, "LDA": 1.142, "PBE0": 1.176, "ωB97M-V": 1.18, "Hartree–Fock": 1.303, "MP2": 1.19, "CCSD(T)": 1.197}, {"member": "O", "r²SCAN": 1.176, "LDA": 1.142, "PBE0": 1.178, "ωB97M-V": 1.183, "Hartree–Fock": 1.269, "MP2": 1.187, "CCSD(T)": 1.195}, {"member": "F", "r²SCAN": 1.248, "LDA": 1.215, "PBE0": 1.248, "ωB97M-V": 1.249, "Hartree–Fock": 1.311, "MP2": 1.252, "CCSD(T)": 1.259}, {"member": "Ne", "r²SCAN": 1.451, "LDA": 1.429, "PBE0": 1.45, "ωB97M-V": 1.454, "Hartree–Fock": 1.473, "MP2": 1.457, "CCSD(T)": 1.458}, {"member": "Na", "r²SCAN": 1.504, "LDA": 1.477, "PBE0": 1.501, "ωB97M-V": 1.498, "Hartree–Fock": 1.538, "MP2": 1.502, "CCSD(T)": 1.498}, {"member": "Mg", "r²SCAN": 1.587, "LDA": 1.569, "PBE0": 1.592, "ωB97M-V": 1.603, "Hartree–Fock": 1.628, "MP2": 1.602, "CCSD(T)": 1.598}, {"member": "Al", "r²SCAN": 1.555, "LDA": 1.538, "PBE0": 1.563, "ωB97M-V": 1.571, "Hartree–Fock": 1.61, "MP2": 1.578, "CCSD(T)": 1.577}, {"member": "Si", "r²SCAN": 1.53, "LDA": 1.504, "PBE0": 1.535, "ωB97M-V": 1.537, "Hartree–Fock": 1.607, "MP2": 1.55, "CCSD(T)": 1.551}, {"member": "P", "r²SCAN": 1.5, "LDA": 1.466, "PBE0": 1.502, "ωB97M-V": 1.5, "Hartree–Fock": 1.597, "MP2": 1.517, "CCSD(T)": 1.521}, {"member": "S", "r²SCAN": 1.512, "LDA": 1.48, "PBE0": 1.517, "ωB97M-V": 1.522, "Hartree–Fock": 1.602, "MP2": 1.532, "CCSD(T)": 1.537}, {"member": "Cl", "r²SCAN": 1.566, "LDA": 1.537, "PBE0": 1.568, "ωB97M-V": 1.575, "Hartree–Fock": 1.637, "MP2": 1.575, "CCSD(T)": 1.583}, {"member": "Ar", "r²SCAN": 1.717, "LDA": 1.685, "PBE0": 1.715, "ωB97M-V": 1.725, "Hartree–Fock": 1.76, "MP2": 1.724, "CCSD(T)": 1.728}, {"member": "K", "r²SCAN": 1.709, "LDA": 1.671, "PBE0": 1.707, "ωB97M-V": 1.708, "Hartree–Fock": 1.772, "MP2": 1.714, "CCSD(T)": 1.716}, {"member": "Ca", "r²SCAN": 1.699, "LDA": 1.662, "PBE0": 1.71, "ωB97M-V": 1.724, "Hartree–Fock": 1.791, "MP2": 1.738, "CCSD(T)": 1.741}, {"member": "Sc", "r²SCAN": 1.612, "LDA": 1.57, "PBE0": 1.618, "ωB97M-V": 1.632, "Hartree–Fock": 1.719, "MP2": 1.641, "CCSD(T)": 1.648}, {"member": "Ti", "r²SCAN": 1.554, "LDA": 1.508, "PBE0": 1.557, "ωB97M-V": 1.572, "Hartree–Fock": 1.669, "MP2": 1.573, "CCSD(T)": 1.585}, {"member": "V", "r²SCAN": 1.516, "LDA": 1.47, "PBE0": 1.521, "ωB97M-V": 1.524, "Hartree–Fock": 1.632, "MP2": 1.521, "CCSD(T)": 1.535}, {"member": "Cr", "r²SCAN": 1.524, "LDA": 1.477, "PBE0": 1.53, "ωB97M-V": 1.527, "Hartree–Fock": 1.617, "MP2": 1.534, "CCSD(T)": 1.534}, {"member": "Mn", "r²SCAN": 1.503, "LDA": 1.436, "PBE0": 1.519, "ωB97M-V": 1.527, "Hartree–Fock": 1.691, "MP2": 1.515, "CCSD(T)": 1.549}, {"member": "Fe", "r²SCAN": 1.427, "LDA": 1.374, "PBE0": 1.448, "ωB97M-V": 1.455, "Hartree–Fock": 1.617, "MP2": 1.417, "CCSD(T)": 1.469}, {"member": "Co", "r²SCAN": 1.385, "LDA": 1.332, "PBE0": 1.404, "ωB97M-V": 1.413, "Hartree–Fock": 1.581, "MP2": 1.327, "CCSD(T)": 1.412}, {"member": "Ni", "r²SCAN": 1.366, "LDA": 1.332, "PBE0": 1.378, "ωB97M-V": 1.386, "Hartree–Fock": 1.556, "MP2": 1.334, "CCSD(T)": 1.382}, {"member": "Cu", "r²SCAN": 1.426, "LDA": 1.402, "PBE0": 1.44, "ωB97M-V": 1.442, "Hartree–Fock": 1.516, "MP2": 1.431, "CCSD(T)": 1.442}, {"member": "Zn", "r²SCAN": 1.584, "LDA": 1.563, "PBE0": 1.6, "ωB97M-V": 1.604, "Hartree–Fock": 1.655, "MP2": 1.606, "CCSD(T)": 1.612}, {"member": "Ga", "r²SCAN": 1.595, "LDA": 1.575, "PBE0": 1.608, "ωB97M-V": 1.613, "Hartree–Fock": 1.66, "MP2": 1.617, "CCSD(T)": 1.621}, {"member": "Ge", "r²SCAN": 1.601, "LDA": 1.574, "PBE0": 1.61, "ωB97M-V": 1.613, "Hartree–Fock": 1.68, "MP2": 1.621, "CCSD(T)": 1.625}, {"member": "As", "r²SCAN": 1.598, "LDA": 1.563, "PBE0": 1.603, "ωB97M-V": 1.603, "Hartree–Fock": 1.692, "MP2": 1.614, "CCSD(T)": 1.618}, {"member": "Se", "r²SCAN": 1.619, "LDA": 1.588, "PBE0": 1.624, "ωB97M-V": 1.631, "Hartree–Fock": 1.698, "MP2": 1.636, "CCSD(T)": 1.641}, {"member": "Br", "r²SCAN": 1.673, "LDA": 1.644, "PBE0": 1.675, "ωB97M-V": 1.682, "Hartree–Fock": 1.74, "MP2": 1.68, "CCSD(T)": 1.689}, {"member": "Kr", "r²SCAN": 1.821, "LDA": 1.788, "PBE0": 1.819, "ωB97M-V": 1.828, "Hartree–Fock": 1.866, "MP2": 1.827, "CCSD(T)": 1.832}, {"member": "Rb", "r²SCAN": 1.816, "LDA": 1.776, "PBE0": 1.812, "ωB97M-V": 1.813, "Hartree–Fock": 1.879, "MP2": 1.818, "CCSD(T)": 1.822}, {"member": "Sr", "r²SCAN": 1.824, "LDA": 1.79, "PBE0": 1.831, "ωB97M-V": 1.846, "Hartree–Fock": 1.9, "MP2": 1.859, "CCSD(T)": 1.861}, {"member": "Y", "r²SCAN": 1.748, "LDA": 1.708, "PBE0": 1.748, "ωB97M-V": 1.763, "Hartree–Fock": 1.839, "MP2": 1.769, "CCSD(T)": 1.779}, {"member": "Zr", "r²SCAN": 1.684, "LDA": 1.64, "PBE0": 1.68, "ωB97M-V": 1.694, "Hartree–Fock": 1.771, "MP2": 1.695, "CCSD(T)": 1.708}, {"member": "Nb", "r²SCAN": 1.643, "LDA": 1.599, "PBE0": 1.641, "ωB97M-V": 1.643, "Hartree–Fock": 1.735, "MP2": 1.641, "CCSD(T)": 1.65}, {"member": "Mo", "r²SCAN": 1.652, "LDA": 1.593, "PBE0": 1.647, "ωB97M-V": 1.643, "Hartree–Fock": 1.752, "MP2": 1.647, "CCSD(T)": 1.657}, {"member": "Tc", "r²SCAN": 1.584, "LDA": 1.535, "PBE0": 1.582, "ωB97M-V": 1.587, "Hartree–Fock": 1.727, "MP2": 1.585, "CCSD(T)": 1.605}, {"member": "Ru", "r²SCAN": 1.532, "LDA": 1.49, "PBE0": 1.536, "ωB97M-V": 1.536, "Hartree–Fock": 1.657, "MP2": 1.52, "CCSD(T)": 1.544}, {"member": "Rh", "r²SCAN": 1.492, "LDA": 1.453, "PBE0": 1.496, "ωB97M-V": 1.498, "Hartree–Fock": 1.609, "MP2": 1.474, "CCSD(T)": 1.502}, {"member": "Pd", "r²SCAN": 1.517, "LDA": 1.494, "PBE0": 1.527, "ωB97M-V": 1.54, "Hartree–Fock": 1.587, "MP2": 1.523, "CCSD(T)": 1.535}, {"member": "Ag", "r²SCAN": 1.604, "LDA": 1.572, "PBE0": 1.612, "ωB97M-V": 1.616, "Hartree–Fock": 1.682, "MP2": 1.604, "CCSD(T)": 1.615}, {"member": "Cd", "r²SCAN": 1.737, "LDA": 1.712, "PBE0": 1.747, "ωB97M-V": 1.749, "Hartree–Fock": 1.795, "MP2": 1.752, "CCSD(T)": 1.757}, {"member": "In", "r²SCAN": 1.744, "LDA": 1.721, "PBE0": 1.753, "ωB97M-V": 1.756, "Hartree–Fock": 1.799, "MP2": 1.758, "CCSD(T)": 1.763}, {"member": "Sn", "r²SCAN": 1.756, "LDA": 1.726, "PBE0": 1.761, "ωB97M-V": 1.762, "Hartree–Fock": 1.826, "MP2": 1.769, "CCSD(T)": 1.773}, {"member": "Sb", "r²SCAN": 1.759, "LDA": 1.72, "PBE0": 1.76, "ωB97M-V": 1.76, "Hartree–Fock": 1.846, "MP2": 1.771, "CCSD(T)": 1.775}, {"member": "Te", "r²SCAN": 1.773, "LDA": 1.737, "PBE0": 1.773, "ωB97M-V": 1.78, "Hartree–Fock": 1.844, "MP2": 1.78, "CCSD(T)": 1.788}, {"member": "I", "r²SCAN": 1.817, "LDA": 1.784, "PBE0": 1.816, "ωB97M-V": 1.823, "Hartree–Fock": 1.881, "MP2": 1.82, "CCSD(T)": 1.83}, {"member": "Xe", "r²SCAN": 1.956, "LDA": 1.919, "PBE0": 1.953, "ωB97M-V": 1.962, "Hartree–Fock": 2.006, "MP2": 1.961, "CCSD(T)": 1.967}, {"member": "Ba", "r²SCAN": 1.914, "LDA": 1.881, "PBE0": 1.922, "ωB97M-V": 1.937, "Hartree–Fock": 2.015, "MP2": 1.948, "CCSD(T)": 1.952}, {"member": "La", "r²SCAN": 1.841, "LDA": 1.794, "PBE0": 1.844, "ωB97M-V": 1.853, "Hartree–Fock": 1.948, "MP2": 1.867, "CCSD(T)": 1.877}, {"member": "Lu", "r²SCAN": 1.73, "LDA": 1.694, "PBE0": 1.743, "ωB97M-V": 1.756, "Hartree–Fock": 1.829, "MP2": 1.737, "CCSD(T)": 1.763}, {"member": "Hf", "r²SCAN": 1.692, "LDA": 1.658, "PBE0": 1.701, "ωB97M-V": 1.716, "Hartree–Fock": 1.79, "MP2": 1.703, "CCSD(T)": 1.724}, {"member": "Ta", "r²SCAN": 1.656, "LDA": 1.62, "PBE0": 1.662, "ωB97M-V": 1.677, "Hartree–Fock": 1.748, "MP2": 1.661, "CCSD(T)": 1.68}, {"member": "W", "r²SCAN": 1.663, "LDA": 1.611, "PBE0": 1.664, "ωB97M-V": 1.662, "Hartree–Fock": 1.757, "MP2": 1.654, "CCSD(T)": 1.666}, {"member": "Re", "r²SCAN": 1.633, "LDA": 1.589, "PBE0": 1.641, "ωB97M-V": 1.653, "Hartree–Fock": 1.778, "MP2": 1.642, "CCSD(T)": 1.661}, {"member": "Os", "r²SCAN": 1.576, "LDA": 1.538, "PBE0": 1.582, "ωB97M-V": 1.593, "Hartree–Fock": 1.704, "MP2": 1.571, "CCSD(T)": 1.596}, {"member": "Ir", "r²SCAN": 1.537, "LDA": 1.498, "PBE0": 1.54, "ωB97M-V": 1.549, "Hartree–Fock": 1.649, "MP2": 1.52, "CCSD(T)": 1.549}, {"member": "Pt", "r²SCAN": 1.543, "LDA": 1.517, "PBE0": 1.551, "ωB97M-V": 1.559, "Hartree–Fock": 1.622, "MP2": 1.536, "CCSD(T)": 1.555}, {"member": "Au", "r²SCAN": 1.621, "LDA": 1.593, "PBE0": 1.631, "ωB97M-V": 1.639, "Hartree–Fock": 1.704, "MP2": 1.625, "CCSD(T)": 1.638}, {"member": "Hg", "r²SCAN": 1.78, "LDA": 1.753, "PBE0": 1.789, "ωB97M-V": 1.792, "Hartree–Fock": 1.841, "MP2": 1.795, "CCSD(T)": 1.804}, {"member": "Tl", "r²SCAN": 1.791, "LDA": 1.767, "PBE0": 1.8, "ωB97M-V": 1.803, "Hartree–Fock": 1.848, "MP2": 1.805, "CCSD(T)": 1.812}, {"member": "Pb", "r²SCAN": 1.812, "LDA": 1.779, "PBE0": 1.816, "ωB97M-V": 1.816, "Hartree–Fock": 1.879, "MP2": 1.822, "CCSD(T)": 1.828}, {"member": "Bi", "r²SCAN": 1.824, "LDA": 1.781, "PBE0": 1.822, "ωB97M-V": 1.821, "Hartree–Fock": 1.906, "MP2": 1.831, "CCSD(T)": 1.836}], "agreement": {"margin": 0.005, "all methods but Hartree–Fock": {"on_each_member's_sign": {"agree": 68, "disagree": 0}, "on_each_pair's_order": {"agree": 2148, "disagree": 44, "too_close_to_tell": 86}}, "all methods": {"on_each_member's_sign": {"agree": 68, "disagree": 0}, "on_each_pair's_order": {"agree": 2050, "disagree": 137, "too_close_to_tell": 91}}, "LDA against r²SCAN": {"on_each_member's_sign": {"agree": 68, "disagree": 0}, "on_each_pair's_order": {"agree": 2203, "disagree": 8, "too_close_to_tell": 67}, "mean_difference": -0.0345, "mean_absolute_difference_as_percent_of_the_mean_size": 2.2, "mean_absolute_difference_in_changes_between_members_as_percent_of_their_mean_size": 5.4}, "PBE0 against r²SCAN": {"on_each_member's_sign": {"agree": 68, "disagree": 0}, "on_each_pair's_order": {"agree": 2227, "disagree": 0, "too_close_to_tell": 51}, "mean_difference": 0.00482, "mean_absolute_difference_as_percent_of_the_mean_size": 0.4, "mean_absolute_difference_in_changes_between_members_as_percent_of_their_mean_size": 3.1}, "ωB97M-V against r²SCAN": {"on_each_member's_sign": {"agree": 68, "disagree": 0}, "on_each_pair's_order": {"agree": 2210, "disagree": 8, "too_close_to_tell": 60}, "mean_difference": 0.0107, "mean_absolute_difference_as_percent_of_the_mean_size": 0.7, "mean_absolute_difference_in_changes_between_members_as_percent_of_their_mean_size": 4.9}, "MP2 against r²SCAN": {"on_each_member's_sign": {"agree": 68, "disagree": 0}, "on_each_pair's_order": {"agree": 2201, "disagree": 16, "too_close_to_tell": 61}, "mean_difference": 0.00838, "mean_absolute_difference_as_percent_of_the_mean_size": 0.9, "mean_absolute_difference_in_changes_between_members_as_percent_of_their_mean_size": 7.3}, "CCSD(T) against r²SCAN": {"on_each_member's_sign": {"agree": 68, "disagree": 0}, "on_each_pair's_order": {"agree": 2210, "disagree": 16, "too_close_to_tell": 52}, "mean_difference": 0.0194, "mean_absolute_difference_as_percent_of_the_mean_size": 1.2, "mean_absolute_difference_in_changes_between_members_as_percent_of_their_mean_size": 5.7}, "Hartree–Fock against r²SCAN": {"on_each_member's_sign": {"agree": 68, "disagree": 0}, "on_each_pair's_order": {"agree": 2117, "disagree": 97, "too_close_to_tell": 64}, "mean_difference": 0.0872, "mean_absolute_difference_as_percent_of_the_mean_size": 5.5, "mean_absolute_difference_in_changes_between_members_as_percent_of_their_mean_size": 18.4}}}, {"quantity": "the closest approach at 100 eV, in Å", "methods_and_checks": [{"for": ["H", "Li", "Be", "B", "C", "N", "O", "F", "Ne", "Na", "Mg", "Al", "Si", "P", "S", "Cl", "Ar", "K", "Ca", "Sc", "Ti", "V", "Cr", "Mn", "Fe", "Co", "Ni", "Cu", "Zn", "Ga", "Ge", "As", "Se", "Br", "Kr", "Rb", "Sr", "Y", "Zr", "Nb", "Mo", "Ru", "Rh", "Pd", "Ag", "Cd", "In", "Sn", "Sb", "Te", "I", "Xe", "Ba", "La", "Lu", "Hf", "Ta", "W", "Re", "Os", "Ir", "Pt", "Au", "Hg", "Tl", "Pb", "Bi"], "about": "All-electron calculations in PySCF, spin-unrestricted, with scalar relativity (spin-free X2C), Gaussian nuclei, density fitting and no spin–orbit coupling. The basis is Dyall's uncontracted all-electron triple-zeta one, to which we added even-tempered diffuse functions, and d and f functions in its gaps. It has no counterpoise correction. Of the functionals, r²SCAN is the main one, and only ωB97M-V has a term for dispersion. At each distance r²SCAN searched the spins and the numbers of filled σ, π, δ and φ orbitals, in the like double-zeta basis, with real orbitals and the symmetry C2v. It moved one electron at a time, tried the neighbouring distances' configurations and orbitals, and tried opposite spins on the two atoms. The other methods ranked up to twelve of its configurations within 2 eV of its lowest, in that basis. Its own lowest few and each of theirs were then run in the triple-zeta basis, where each method gives its lowest. They all start from r²SCAN's orbitals, so they can miss a state that it puts higher or lacks, as where Hartree–Fock would part the two spins further, or slide into another of the same symmetry. No solution's stability was tested, so one may be a saddle point, and too high. For each free atom, up to eight within 2 eV were run in every method. A d-block atom was also run from every high-spin filling of its s and d orbitals, and of their hybrids. Under about 100 eV, Hartree–Fock then made a like search of its own for the pair, and gives the lower of its two results. MP2 and CCSD(T) weren't run on that search's states. The turning point of a head-on collision with that energy in the centre-of-mass frame, by interpolating each method's energies. MP2 and CCSD(T) freeze the inner shells of heavy pairs. Hartree–Fock has no correlation, so it's also tallied apart. Pairs of noble gases missed our check against 26 curves of 14 pairs, which were fitted to the scattering of fast beams between 1954 and 1974, and mostly come from one review (Leonas, Sov. Phys. Usp. 15, 266 (1973)). At the middles of those curves, from 0.4 to 78 eV, r²SCAN's closest approach is off by a mean 5.4% (the mark was 5%, the signed mean is +3.7% and the worst 13%), CCSD(T)'s by 5.4% and the ZBL formula's by 9.7%. In its changes between pairs, of a mean 0.61 Å, r²SCAN is off by 21% (the mark was a third), with the right sign in 219 of the 222 over 0.1 Å. Other pairs are unchecked."}, {"for": ["Tc"], "about": "All-electron calculations in PySCF, spin-unrestricted, with scalar relativity (spin-free X2C), Gaussian nuclei, density fitting and no spin–orbit coupling. The basis is Dyall's uncontracted all-electron triple-zeta one, to which we added even-tempered diffuse functions, and d and f functions in its gaps. It has no counterpoise correction. Of the functionals, r²SCAN is the main one, and only ωB97M-V has a term for dispersion. At each distance r²SCAN searched the spins and the numbers of filled σ, π, δ and φ orbitals, in the like double-zeta basis, with real orbitals and the symmetry C2v. It moved one electron at a time, tried the neighbouring distances' configurations and orbitals, and tried opposite spins on the two atoms. The other methods ranked up to twelve of its configurations within 2 eV of its lowest, in that basis. Its own lowest few and each of theirs were then run in the triple-zeta basis, where each method gives its lowest. They all start from r²SCAN's orbitals, so they can miss a state that it puts higher or lacks, as where Hartree–Fock would part the two spins further, or slide into another of the same symmetry. No solution's stability was tested, so one may be a saddle point, and too high. For each free atom, up to eight within 2 eV were run in every method. A d-block atom was also run from every high-spin filling of its s and d orbitals, and of their hybrids. Under about 100 eV, Hartree–Fock then made a like search of its own for the pair, and gives the lower of its two results. MP2 and CCSD(T) weren't run on that search's states. Since r²SCAN doesn't keep Tc's d⁵s², every method, with MP2 and CCSD(T), was also run under about 15 eV from the free atoms' Hartree–Fock orbitals, with Tc in that state and any spins opposed, and gives its lowest result. The turning point of a head-on collision with that energy in the centre-of-mass frame, by interpolating each method's energies. MP2 and CCSD(T) freeze the inner shells of heavy pairs. Hartree–Fock has no correlation, so it's also tallied apart. Pairs of noble gases missed our check against 26 curves of 14 pairs, which were fitted to the scattering of fast beams between 1954 and 1974, and mostly come from one review (Leonas, Sov. Phys. Usp. 15, 266 (1973)). At the middles of those curves, from 0.4 to 78 eV, r²SCAN's closest approach is off by a mean 5.4% (the mark was 5%, the signed mean is +3.7% and the worst 13%), CCSD(T)'s by 5.4% and the ZBL formula's by 9.7%. In its changes between pairs, of a mean 0.61 Å, r²SCAN is off by 21% (the mark was a third), with the right sign in 219 of the 222 over 0.1 Å. Other pairs are unchecked."}], "members": [{"member": "H", "r²SCAN": 0.443, "LDA": 0.441, "PBE0": 0.443, "ωB97M-V": 0.442, "Hartree–Fock": 0.446, "MP2": 0.444, "CCSD(T)": 0.443}, {"member": "Li", "r²SCAN": 0.639, "LDA": 0.634, "PBE0": 0.639, "ωB97M-V": 0.639, "Hartree–Fock": 0.644, "MP2": 0.64, "CCSD(T)": 0.639}, {"member": "Be", "r²SCAN": 0.705, "LDA": 0.701, "PBE0": 0.706, "ωB97M-V": 0.707, "Hartree–Fock": 0.713, "MP2": 0.708, "CCSD(T)": 0.708}, {"member": "B", "r²SCAN": 0.731, "LDA": 0.726, "PBE0": 0.731, "ωB97M-V": 0.732, "Hartree–Fock": 0.739, "MP2": 0.733, "CCSD(T)": 0.734}, {"member": "C", "r²SCAN": 0.74, "LDA": 0.735, "PBE0": 0.739, "ωB97M-V": 0.74, "Hartree–Fock": 0.747, "MP2": 0.741, "CCSD(T)": 0.742}, {"member": "N", "r²SCAN": 0.741, "LDA": 0.736, "PBE0": 0.741, "ωB97M-V": 0.741, "Hartree–Fock": 0.749, "MP2": 0.742, "CCSD(T)": 0.743}, {"member": "O", "r²SCAN": 0.748, "LDA": 0.743, "PBE0": 0.748, "ωB97M-V": 0.749, "Hartree–Fock": 0.753, "MP2": 0.749, "CCSD(T)": 0.749}, {"member": "F", "r²SCAN": 0.767, "LDA": 0.761, "PBE0": 0.766, "ωB97M-V": 0.767, "Hartree–Fock": 0.772, "MP2": 0.767, "CCSD(T)": 0.767}, {"member": "Ne", "r²SCAN": 0.812, "LDA": 0.806, "PBE0": 0.811, "ωB97M-V": 0.812, "Hartree–Fock": 0.816, "MP2": 0.813, "CCSD(T)": 0.813}, {"member": "Na", "r²SCAN": 0.856, "LDA": 0.849, "PBE0": 0.855, "ωB97M-V": 0.855, "Hartree–Fock": 0.862, "MP2": 0.856, "CCSD(T)": 0.856}, {"member": "Mg", "r²SCAN": 0.903, "LDA": 0.897, "PBE0": 0.903, "ωB97M-V": 0.905, "Hartree–Fock": 0.912, "MP2": 0.906, "CCSD(T)": 0.905}, {"member": "Al", "r²SCAN": 0.936, "LDA": 0.93, "PBE0": 0.936, "ωB97M-V": 0.937, "Hartree–Fock": 0.945, "MP2": 0.938, "CCSD(T)": 0.938}, {"member": "Si", "r²SCAN": 0.951, "LDA": 0.945, "PBE0": 0.951, "ωB97M-V": 0.952, "Hartree–Fock": 0.962, "MP2": 0.953, "CCSD(T)": 0.954}, {"member": "P", "r²SCAN": 0.957, "LDA": 0.95, "PBE0": 0.957, "ωB97M-V": 0.957, "Hartree–Fock": 0.969, "MP2": 0.958, "CCSD(T)": 0.959}, {"member": "S", "r²SCAN": 0.959, "LDA": 0.952, "PBE0": 0.959, "ωB97M-V": 0.96, "Hartree–Fock": 0.971, "MP2": 0.96, "CCSD(T)": 0.961}, {"member": "Cl", "r²SCAN": 0.967, "LDA": 0.96, "PBE0": 0.967, "ωB97M-V": 0.969, "Hartree–Fock": 0.979, "MP2": 0.968, "CCSD(T)": 0.97}, {"member": "Ar", "r²SCAN": 0.987, "LDA": 0.979, "PBE0": 0.988, "ωB97M-V": 0.99, "Hartree–Fock": 1.001, "MP2": 0.989, "CCSD(T)": 0.991}, {"member": "K", "r²SCAN": 0.989, "LDA": 0.98, "PBE0": 0.99, "ωB97M-V": 0.992, "Hartree–Fock": 1.006, "MP2": 0.992, "CCSD(T)": 0.994}, {"member": "Ca", "r²SCAN": 0.981, "LDA": 0.972, "PBE0": 0.982, "ωB97M-V": 0.985, "Hartree–Fock": 1.001, "MP2": 0.985, "CCSD(T)": 0.987}, {"member": "Sc", "r²SCAN": 0.965, "LDA": 0.955, "PBE0": 0.966, "ωB97M-V": 0.969, "Hartree–Fock": 0.985, "MP2": 0.966, "CCSD(T)": 0.971}, {"member": "Ti", "r²SCAN": 0.951, "LDA": 0.941, "PBE0": 0.952, "ωB97M-V": 0.954, "Hartree–Fock": 0.971, "MP2": 0.951, "CCSD(T)": 0.957}, {"member": "V", "r²SCAN": 0.94, "LDA": 0.93, "PBE0": 0.94, "ωB97M-V": 0.942, "Hartree–Fock": 0.959, "MP2": 0.937, "CCSD(T)": 0.944}, {"member": "Cr", "r²SCAN": 0.931, "LDA": 0.921, "PBE0": 0.932, "ωB97M-V": 0.932, "Hartree–Fock": 0.951, "MP2": 0.928, "CCSD(T)": 0.933}, {"member": "Mn", "r²SCAN": 0.919, "LDA": 0.909, "PBE0": 0.92, "ωB97M-V": 0.922, "Hartree–Fock": 0.944, "MP2": 0.915, "CCSD(T)": 0.923}, {"member": "Fe", "r²SCAN": 0.905, "LDA": 0.897, "PBE0": 0.906, "ωB97M-V": 0.908, "Hartree–Fock": 0.926, "MP2": 0.901, "CCSD(T)": 0.909}, {"member": "Co", "r²SCAN": 0.897, "LDA": 0.89, "PBE0": 0.899, "ωB97M-V": 0.9, "Hartree–Fock": 0.916, "MP2": 0.894, "CCSD(T)": 0.9}, {"member": "Ni", "r²SCAN": 0.904, "LDA": 0.898, "PBE0": 0.904, "ωB97M-V": 0.906, "Hartree–Fock": 0.917, "MP2": 0.903, "CCSD(T)": 0.905}, {"member": "Cu", "r²SCAN": 0.924, "LDA": 0.919, "PBE0": 0.925, "ωB97M-V": 0.926, "Hartree–Fock": 0.931, "MP2": 0.926, "CCSD(T)": 0.926}, {"member": "Zn", "r²SCAN": 0.96, "LDA": 0.956, "PBE0": 0.962, "ωB97M-V": 0.963, "Hartree–Fock": 0.969, "MP2": 0.963, "CCSD(T)": 0.964}, {"member": "Ga", "r²SCAN": 0.988, "LDA": 0.983, "PBE0": 0.989, "ωB97M-V": 0.991, "Hartree–Fock": 0.998, "MP2": 0.99, "CCSD(T)": 0.992}, {"member": "Ge", "r²SCAN": 1.011, "LDA": 1.005, "PBE0": 1.012, "ωB97M-V": 1.014, "Hartree–Fock": 1.024, "MP2": 1.014, "CCSD(T)": 1.015}, {"member": "As", "r²SCAN": 1.028, "LDA": 1.021, "PBE0": 1.028, "ωB97M-V": 1.03, "Hartree–Fock": 1.042, "MP2": 1.029, "CCSD(T)": 1.031}, {"member": "Se", "r²SCAN": 1.042, "LDA": 1.035, "PBE0": 1.043, "ωB97M-V": 1.045, "Hartree–Fock": 1.055, "MP2": 1.044, "CCSD(T)": 1.046}, {"member": "Br", "r²SCAN": 1.061, "LDA": 1.054, "PBE0": 1.061, "ωB97M-V": 1.064, "Hartree–Fock": 1.074, "MP2": 1.063, "CCSD(T)": 1.065}, {"member": "Kr", "r²SCAN": 1.089, "LDA": 1.081, "PBE0": 1.089, "ωB97M-V": 1.093, "Hartree–Fock": 1.103, "MP2": 1.092, "CCSD(T)": 1.094}, {"member": "Rb", "r²SCAN": 1.098, "LDA": 1.089, "PBE0": 1.098, "ωB97M-V": 1.101, "Hartree–Fock": 1.114, "MP2": 1.101, "CCSD(T)": 1.103}, {"member": "Sr", "r²SCAN": 1.097, "LDA": 1.089, "PBE0": 1.098, "ωB97M-V": 1.101, "Hartree–Fock": 1.114, "MP2": 1.102, "CCSD(T)": 1.104}, {"member": "Y", "r²SCAN": 1.085, "LDA": 1.077, "PBE0": 1.086, "ωB97M-V": 1.089, "Hartree–Fock": 1.101, "MP2": 1.089, "CCSD(T)": 1.091}, {"member": "Zr", "r²SCAN": 1.072, "LDA": 1.064, "PBE0": 1.072, "ωB97M-V": 1.074, "Hartree–Fock": 1.087, "MP2": 1.074, "CCSD(T)": 1.077}, {"member": "Nb", "r²SCAN": 1.061, "LDA": 1.053, "PBE0": 1.061, "ωB97M-V": 1.062, "Hartree–Fock": 1.077, "MP2": 1.061, "CCSD(T)": 1.064}, {"member": "Mo", "r²SCAN": 1.052, "LDA": 1.043, "PBE0": 1.052, "ωB97M-V": 1.053, "Hartree–Fock": 1.07, "MP2": 1.052, "CCSD(T)": 1.055}, {"member": "Tc", "r²SCAN": 1.038, "LDA": 1.03, "PBE0": 1.038, "ωB97M-V": 1.039, "Hartree–Fock": 1.056, "MP2": 1.038, "CCSD(T)": 1.042}, {"member": "Ru", "r²SCAN": 1.027, "LDA": 1.02, "PBE0": 1.028, "ωB97M-V": 1.028, "Hartree–Fock": 1.042, "MP2": 1.026, "CCSD(T)": 1.03}, {"member": "Rh", "r²SCAN": 1.022, "LDA": 1.014, "PBE0": 1.022, "ωB97M-V": 1.023, "Hartree–Fock": 1.036, "MP2": 1.019, "CCSD(T)": 1.024}, {"member": "Pd", "r²SCAN": 1.031, "LDA": 1.026, "PBE0": 1.032, "ωB97M-V": 1.034, "Hartree–Fock": 1.041, "MP2": 1.032, "CCSD(T)": 1.034}, {"member": "Ag", "r²SCAN": 1.051, "LDA": 1.045, "PBE0": 1.052, "ωB97M-V": 1.053, "Hartree–Fock": 1.061, "MP2": 1.051, "CCSD(T)": 1.053}, {"member": "Cd", "r²SCAN": 1.08, "LDA": 1.074, "PBE0": 1.08, "ωB97M-V": 1.082, "Hartree–Fock": 1.09, "MP2": 1.081, "CCSD(T)": 1.083}, {"member": "In", "r²SCAN": 1.1, "LDA": 1.094, "PBE0": 1.101, "ωB97M-V": 1.102, "Hartree–Fock": 1.111, "MP2": 1.102, "CCSD(T)": 1.103}, {"member": "Sn", "r²SCAN": 1.122, "LDA": 1.114, "PBE0": 1.122, "ωB97M-V": 1.123, "Hartree–Fock": 1.134, "MP2": 1.123, "CCSD(T)": 1.124}, {"member": "Sb", "r²SCAN": 1.139, "LDA": 1.13, "PBE0": 1.139, "ωB97M-V": 1.14, "Hartree–Fock": 1.153, "MP2": 1.14, "CCSD(T)": 1.142}, {"member": "Te", "r²SCAN": 1.153, "LDA": 1.145, "PBE0": 1.153, "ωB97M-V": 1.155, "Hartree–Fock": 1.167, "MP2": 1.155, "CCSD(T)": 1.157}, {"member": "I", "r²SCAN": 1.17, "LDA": 1.162, "PBE0": 1.17, "ωB97M-V": 1.173, "Hartree–Fock": 1.184, "MP2": 1.172, "CCSD(T)": 1.174}, {"member": "Xe", "r²SCAN": 1.192, "LDA": 1.183, "PBE0": 1.192, "ωB97M-V": 1.195, "Hartree–Fock": 1.208, "MP2": 1.196, "CCSD(T)": 1.197}, {"member": "Ba", "r²SCAN": 1.178, "LDA": 1.17, "PBE0": 1.18, "ωB97M-V": 1.183, "Hartree–Fock": 1.201, "MP2": 1.187, "CCSD(T)": 1.188}, {"member": "La", "r²SCAN": 1.153, "LDA": 1.144, "PBE0": 1.155, "ωB97M-V": 1.157, "Hartree–Fock": 1.179, "MP2": 1.162, "CCSD(T)": 1.164}, {"member": "Lu", "r²SCAN": 1.081, "LDA": 1.074, "PBE0": 1.084, "ωB97M-V": 1.087, "Hartree–Fock": 1.103, "MP2": 1.077, "CCSD(T)": 1.086}, {"member": "Hf", "r²SCAN": 1.085, "LDA": 1.078, "PBE0": 1.087, "ωB97M-V": 1.09, "Hartree–Fock": 1.105, "MP2": 1.082, "CCSD(T)": 1.089}, {"member": "Ta", "r²SCAN": 1.085, "LDA": 1.077, "PBE0": 1.087, "ωB97M-V": 1.089, "Hartree–Fock": 1.103, "MP2": 1.081, "CCSD(T)": 1.088}, {"member": "W", "r²SCAN": 1.084, "LDA": 1.075, "PBE0": 1.085, "ωB97M-V": 1.086, "Hartree–Fock": 1.103, "MP2": 1.08, "CCSD(T)": 1.085}, {"member": "Re", "r²SCAN": 1.079, "LDA": 1.071, "PBE0": 1.08, "ωB97M-V": 1.083, "Hartree–Fock": 1.098, "MP2": 1.077, "CCSD(T)": 1.082}, {"member": "Os", "r²SCAN": 1.073, "LDA": 1.066, "PBE0": 1.074, "ωB97M-V": 1.076, "Hartree–Fock": 1.09, "MP2": 1.07, "CCSD(T)": 1.076}, {"member": "Ir", "r²SCAN": 1.07, "LDA": 1.063, "PBE0": 1.071, "ωB97M-V": 1.072, "Hartree–Fock": 1.085, "MP2": 1.066, "CCSD(T)": 1.072}, {"member": "Pt", "r²SCAN": 1.079, "LDA": 1.073, "PBE0": 1.08, "ωB97M-V": 1.081, "Hartree–Fock": 1.091, "MP2": 1.077, "CCSD(T)": 1.081}, {"member": "Au", "r²SCAN": 1.099, "LDA": 1.093, "PBE0": 1.099, "ωB97M-V": 1.101, "Hartree–Fock": 1.109, "MP2": 1.099, "CCSD(T)": 1.101}, {"member": "Hg", "r²SCAN": 1.128, "LDA": 1.122, "PBE0": 1.128, "ωB97M-V": 1.13, "Hartree–Fock": 1.138, "MP2": 1.129, "CCSD(T)": 1.131}, {"member": "Tl", "r²SCAN": 1.146, "LDA": 1.14, "PBE0": 1.146, "ωB97M-V": 1.148, "Hartree–Fock": 1.157, "MP2": 1.148, "CCSD(T)": 1.15}, {"member": "Pb", "r²SCAN": 1.166, "LDA": 1.158, "PBE0": 1.166, "ωB97M-V": 1.168, "Hartree–Fock": 1.179, "MP2": 1.167, "CCSD(T)": 1.169}, {"member": "Bi", "r²SCAN": 1.184, "LDA": 1.175, "PBE0": 1.183, "ωB97M-V": 1.185, "Hartree–Fock": 1.198, "MP2": 1.185, "CCSD(T)": 1.187}], "agreement": {"margin": 0.005, "all methods but Hartree–Fock": {"on_each_member's_sign": {"agree": 68, "disagree": 0}, "on_each_pair's_order": {"agree": 2188, "disagree": 0, "too_close_to_tell": 90}}, "all methods": {"on_each_member's_sign": {"agree": 68, "disagree": 0}, "on_each_pair's_order": {"agree": 2170, "disagree": 2, "too_close_to_tell": 106}}, "LDA against r²SCAN": {"on_each_member's_sign": {"agree": 68, "disagree": 0}, "on_each_pair's_order": {"agree": 2205, "disagree": 0, "too_close_to_tell": 73}, "mean_difference": -0.00712, "mean_absolute_difference_as_percent_of_the_mean_size": 0.7, "mean_absolute_difference_in_changes_between_members_as_percent_of_their_mean_size": 1.2}, "PBE0 against r²SCAN": {"on_each_member's_sign": {"agree": 68, "disagree": 0}, "on_each_pair's_order": {"agree": 2212, "disagree": 0, "too_close_to_tell": 66}, "mean_difference": 0.0005, "mean_absolute_difference_as_percent_of_the_mean_size": 0.1, "mean_absolute_difference_in_changes_between_members_as_percent_of_their_mean_size": 0.6}, "ωB97M-V against r²SCAN": {"on_each_member's_sign": {"agree": 68, "disagree": 0}, "on_each_pair's_order": {"agree": 2211, "disagree": 0, "too_close_to_tell": 67}, "mean_difference": 0.00215, "mean_absolute_difference_as_percent_of_the_mean_size": 0.2, "mean_absolute_difference_in_changes_between_members_as_percent_of_their_mean_size": 1.0}, "MP2 against r²SCAN": {"on_each_member's_sign": {"agree": 68, "disagree": 0}, "on_each_pair's_order": {"agree": 2201, "disagree": 0, "too_close_to_tell": 77}, "mean_difference": 0.000765, "mean_absolute_difference_as_percent_of_the_mean_size": 0.2, "mean_absolute_difference_in_changes_between_members_as_percent_of_their_mean_size": 1.9}, "CCSD(T) against r²SCAN": {"on_each_member's_sign": {"agree": 68, "disagree": 0}, "on_each_pair's_order": {"agree": 2206, "disagree": 0, "too_close_to_tell": 72}, "mean_difference": 0.00334, "mean_absolute_difference_as_percent_of_the_mean_size": 0.3, "mean_absolute_difference_in_changes_between_members_as_percent_of_their_mean_size": 1.3}, "Hartree–Fock against r²SCAN": {"on_each_member's_sign": {"agree": 68, "disagree": 0}, "on_each_pair's_order": {"agree": 2188, "disagree": 0, "too_close_to_tell": 90}, "mean_difference": 0.0137, "mean_absolute_difference_as_percent_of_the_mean_size": 1.4, "mean_absolute_difference_in_changes_between_members_as_percent_of_their_mean_size": 3.8}}}, {"quantity": "the closest approach at 100 eV less the ZBL formula's, in % of that", "methods_and_checks": [{"for": ["H", "Li", "Be", "B", "C", "N", "O", "F", "Ne", "Na", "Mg", "Al", "Si", "P", "S", "Cl", "Ar", "K", "Ca", "Sc", "Ti", "V", "Cr", "Mn", "Fe", "Co", "Ni", "Cu", "Zn", "Ga", "Ge", "As", "Se", "Br", "Kr", "Rb", "Sr", "Y", "Zr", "Nb", "Mo", "Ru", "Rh", "Pd", "Ag", "Cd", "In", "Sn", "Sb", "Te", "I", "Xe", "Ba", "La", "Lu", "Hf", "Ta", "W", "Re", "Os", "Ir", "Pt", "Au", "Hg", "Tl", "Pb", "Bi"], "about": "All-electron calculations in PySCF, spin-unrestricted, with scalar relativity (spin-free X2C), Gaussian nuclei, density fitting and no spin–orbit coupling. The basis is Dyall's uncontracted all-electron triple-zeta one, to which we added even-tempered diffuse functions, and d and f functions in its gaps. It has no counterpoise correction. Of the functionals, r²SCAN is the main one, and only ωB97M-V has a term for dispersion. At each distance r²SCAN searched the spins and the numbers of filled σ, π, δ and φ orbitals, in the like double-zeta basis, with real orbitals and the symmetry C2v. It moved one electron at a time, tried the neighbouring distances' configurations and orbitals, and tried opposite spins on the two atoms. The other methods ranked up to twelve of its configurations within 2 eV of its lowest, in that basis. Its own lowest few and each of theirs were then run in the triple-zeta basis, where each method gives its lowest. They all start from r²SCAN's orbitals, so they can miss a state that it puts higher or lacks, as where Hartree–Fock would part the two spins further, or slide into another of the same symmetry. No solution's stability was tested, so one may be a saddle point, and too high. For each free atom, up to eight within 2 eV were run in every method. A d-block atom was also run from every high-spin filling of its s and d orbitals, and of their hybrids. Under about 100 eV, Hartree–Fock then made a like search of its own for the pair, and gives the lower of its two results. MP2 and CCSD(T) weren't run on that search's states. The turning point of a head-on collision with that energy in the centre-of-mass frame, by interpolating each method's energies. MP2 and CCSD(T) freeze the inner shells of heavy pairs. Hartree–Fock has no correlation, so it's also tallied apart. Pairs of noble gases missed our check against 26 curves of 14 pairs, which were fitted to the scattering of fast beams between 1954 and 1974, and mostly come from one review (Leonas, Sov. Phys. Usp. 15, 266 (1973)). At the middles of those curves, from 0.4 to 78 eV, r²SCAN's closest approach is off by a mean 5.4% (the mark was 5%, the signed mean is +3.7% and the worst 13%), CCSD(T)'s by 5.4% and the ZBL formula's by 9.7%. In its changes between pairs, of a mean 0.61 Å, r²SCAN is off by 21% (the mark was a third), with the right sign in 219 of the 222 over 0.1 Å. Other pairs are unchecked."}, {"for": ["Tc"], "about": "All-electron calculations in PySCF, spin-unrestricted, with scalar relativity (spin-free X2C), Gaussian nuclei, density fitting and no spin–orbit coupling. The basis is Dyall's uncontracted all-electron triple-zeta one, to which we added even-tempered diffuse functions, and d and f functions in its gaps. It has no counterpoise correction. Of the functionals, r²SCAN is the main one, and only ωB97M-V has a term for dispersion. At each distance r²SCAN searched the spins and the numbers of filled σ, π, δ and φ orbitals, in the like double-zeta basis, with real orbitals and the symmetry C2v. It moved one electron at a time, tried the neighbouring distances' configurations and orbitals, and tried opposite spins on the two atoms. The other methods ranked up to twelve of its configurations within 2 eV of its lowest, in that basis. Its own lowest few and each of theirs were then run in the triple-zeta basis, where each method gives its lowest. They all start from r²SCAN's orbitals, so they can miss a state that it puts higher or lacks, as where Hartree–Fock would part the two spins further, or slide into another of the same symmetry. No solution's stability was tested, so one may be a saddle point, and too high. For each free atom, up to eight within 2 eV were run in every method. A d-block atom was also run from every high-spin filling of its s and d orbitals, and of their hybrids. Under about 100 eV, Hartree–Fock then made a like search of its own for the pair, and gives the lower of its two results. MP2 and CCSD(T) weren't run on that search's states. Since r²SCAN doesn't keep Tc's d⁵s², every method, with MP2 and CCSD(T), was also run under about 15 eV from the free atoms' Hartree–Fock orbitals, with Tc in that state and any spins opposed, and gives its lowest result. The turning point of a head-on collision with that energy in the centre-of-mass frame, by interpolating each method's energies. MP2 and CCSD(T) freeze the inner shells of heavy pairs. Hartree–Fock has no correlation, so it's also tallied apart. Pairs of noble gases missed our check against 26 curves of 14 pairs, which were fitted to the scattering of fast beams between 1954 and 1974, and mostly come from one review (Leonas, Sov. Phys. Usp. 15, 266 (1973)). At the middles of those curves, from 0.4 to 78 eV, r²SCAN's closest approach is off by a mean 5.4% (the mark was 5%, the signed mean is +3.7% and the worst 13%), CCSD(T)'s by 5.4% and the ZBL formula's by 9.7%. In its changes between pairs, of a mean 0.61 Å, r²SCAN is off by 21% (the mark was a third), with the right sign in 219 of the 222 over 0.1 Å. Other pairs are unchecked."}], "members": [{"member": "H", "r²SCAN": 5.3, "LDA": 4.9, "PBE0": 5.3, "ωB97M-V": 5.2, "Hartree–Fock": 6.0, "MP2": 5.5, "CCSD(T)": 5.4}, {"member": "Li", "r²SCAN": 5.8, "LDA": 5.0, "PBE0": 5.8, "ωB97M-V": 5.8, "Hartree–Fock": 6.8, "MP2": 6.0, "CCSD(T)": 5.9}, {"member": "Be", "r²SCAN": 7.7, "LDA": 7.0, "PBE0": 7.8, "ωB97M-V": 8.0, "Hartree–Fock": 8.9, "MP2": 8.1, "CCSD(T)": 8.2}, {"member": "B", "r²SCAN": 5.2, "LDA": 4.5, "PBE0": 5.2, "ωB97M-V": 5.4, "Hartree–Fock": 6.3, "MP2": 5.5, "CCSD(T)": 5.6}, {"member": "C", "r²SCAN": 1.6, "LDA": 0.9, "PBE0": 1.6, "ωB97M-V": 1.7, "Hartree–Fock": 2.6, "MP2": 1.8, "CCSD(T)": 1.9}, {"member": "N", "r²SCAN": -2.0, "LDA": -2.6, "PBE0": -2.0, "ωB97M-V": -1.9, "Hartree–Fock": -1.0, "MP2": -1.8, "CCSD(T)": -1.7}, {"member": "O", "r²SCAN": -4.2, "LDA": -4.7, "PBE0": -4.2, "ωB97M-V": -4.1, "Hartree–Fock": -3.5, "MP2": -4.0, "CCSD(T)": -4.0}, {"member": "F", "r²SCAN": -4.4, "LDA": -5.0, "PBE0": -4.4, "ωB97M-V": -4.3, "Hartree–Fock": -3.7, "MP2": -4.3, "CCSD(T)": -4.3}, {"member": "Ne", "r²SCAN": -1.1, "LDA": -1.7, "PBE0": -1.1, "ωB97M-V": -1.0, "Hartree–Fock": -0.6, "MP2": -0.9, "CCSD(T)": -0.9}, {"member": "Na", "r²SCAN": 2.2, "LDA": 1.4, "PBE0": 2.1, "ωB97M-V": 2.1, "Hartree–Fock": 2.9, "MP2": 2.2, "CCSD(T)": 2.1}, {"member": "Mg", "r²SCAN": 5.9, "LDA": 5.1, "PBE0": 5.9, "ωB97M-V": 6.0, "Hartree–Fock": 6.9, "MP2": 6.1, "CCSD(T)": 6.1}, {"member": "Al", "r²SCAN": 7.8, "LDA": 7.2, "PBE0": 7.9, "ωB97M-V": 8.0, "Hartree–Fock": 8.9, "MP2": 8.1, "CCSD(T)": 8.1}, {"member": "Si", "r²SCAN": 8.0, "LDA": 7.3, "PBE0": 8.0, "ωB97M-V": 8.2, "Hartree–Fock": 9.2, "MP2": 8.3, "CCSD(T)": 8.3}, {"member": "P", "r²SCAN": 7.2, "LDA": 6.4, "PBE0": 7.2, "ωB97M-V": 7.2, "Hartree–Fock": 8.5, "MP2": 7.3, "CCSD(T)": 7.4}, {"member": "S", "r²SCAN": 6.1, "LDA": 5.3, "PBE0": 6.1, "ωB97M-V": 6.2, "Hartree–Fock": 7.4, "MP2": 6.2, "CCSD(T)": 6.3}, {"member": "Cl", "r²SCAN": 5.7, "LDA": 5.0, "PBE0": 5.7, "ωB97M-V": 5.9, "Hartree–Fock": 7.0, "MP2": 5.8, "CCSD(T)": 6.0}, {"member": "Ar", "r²SCAN": 6.8, "LDA": 5.9, "PBE0": 6.8, "ωB97M-V": 7.1, "Hartree–Fock": 8.3, "MP2": 7.0, "CCSD(T)": 7.2}, {"member": "K", "r²SCAN": 5.9, "LDA": 4.9, "PBE0": 6.0, "ωB97M-V": 6.2, "Hartree–Fock": 7.7, "MP2": 6.2, "CCSD(T)": 6.4}, {"member": "Ca", "r²SCAN": 4.0, "LDA": 3.1, "PBE0": 4.2, "ωB97M-V": 4.5, "Hartree–Fock": 6.2, "MP2": 4.4, "CCSD(T)": 4.7}, {"member": "Sc", "r²SCAN": 1.4, "LDA": 0.4, "PBE0": 1.5, "ωB97M-V": 1.8, "Hartree–Fock": 3.5, "MP2": 1.5, "CCSD(T)": 2.0}, {"member": "Ti", "r²SCAN": -0.8, "LDA": -1.9, "PBE0": -0.8, "ωB97M-V": -0.5, "Hartree–Fock": 1.3, "MP2": -0.8, "CCSD(T)": -0.3}, {"member": "V", "r²SCAN": -2.8, "LDA": -3.7, "PBE0": -2.7, "ωB97M-V": -2.6, "Hartree–Fock": -0.8, "MP2": -3.0, "CCSD(T)": -2.4}, {"member": "Cr", "r²SCAN": -4.4, "LDA": -5.4, "PBE0": -4.3, "ωB97M-V": -4.3, "Hartree–Fock": -2.3, "MP2": -4.7, "CCSD(T)": -4.1}, {"member": "Mn", "r²SCAN": -6.3, "LDA": -7.3, "PBE0": -6.1, "ωB97M-V": -6.0, "Hartree–Fock": -3.7, "MP2": -6.7, "CCSD(T)": -5.8}, {"member": "Fe", "r²SCAN": -8.3, "LDA": -9.2, "PBE0": -8.2, "ωB97M-V": -8.0, "Hartree–Fock": -6.1, "MP2": -8.7, "CCSD(T)": -7.9}, {"member": "Co", "r²SCAN": -9.7, "LDA": -10.4, "PBE0": -9.5, "ωB97M-V": -9.4, "Hartree–Fock": -7.8, "MP2": -10.0, "CCSD(T)": -9.4}, {"member": "Ni", "r²SCAN": -9.6, "LDA": -10.1, "PBE0": -9.5, "ωB97M-V": -9.3, "Hartree–Fock": -8.3, "MP2": -9.7, "CCSD(T)": -9.4}, {"member": "Cu", "r²SCAN": -8.1, "LDA": -8.5, "PBE0": -8.0, "ωB97M-V": -7.9, "Hartree–Fock": -7.3, "MP2": -7.9, "CCSD(T)": -7.9}, {"member": "Zn", "r²SCAN": -5.0, "LDA": -5.4, "PBE0": -4.8, "ωB97M-V": -4.7, "Hartree–Fock": -4.1, "MP2": -4.7, "CCSD(T)": -4.6}, {"member": "Ga", "r²SCAN": -2.8, "LDA": -3.3, "PBE0": -2.6, "ωB97M-V": -2.5, "Hartree–Fock": -1.7, "MP2": -2.5, "CCSD(T)": -2.4}, {"member": "Ge", "r²SCAN": -1.0, "LDA": -1.5, "PBE0": -0.8, "ωB97M-V": -0.7, "Hartree–Fock": 0.3, "MP2": -0.7, "CCSD(T)": -0.6}, {"member": "As", "r²SCAN": 0.2, "LDA": -0.5, "PBE0": 0.2, "ωB97M-V": 0.4, "Hartree–Fock": 1.5, "MP2": 0.3, "CCSD(T)": 0.5}, {"member": "Se", "r²SCAN": 1.1, "LDA": 0.5, "PBE0": 1.2, "ωB97M-V": 1.4, "Hartree–Fock": 2.4, "MP2": 1.3, "CCSD(T)": 1.4}, {"member": "Br", "r²SCAN": 2.5, "LDA": 1.8, "PBE0": 2.5, "ωB97M-V": 2.8, "Hartree–Fock": 3.7, "MP2": 2.7, "CCSD(T)": 2.9}, {"member": "Kr", "r²SCAN": 4.7, "LDA": 4.0, "PBE0": 4.8, "ωB97M-V": 5.1, "Hartree–Fock": 6.1, "MP2": 5.1, "CCSD(T)": 5.2}, {"member": "Rb", "r²SCAN": 5.1, "LDA": 4.3, "PBE0": 5.2, "ωB97M-V": 5.4, "Hartree–Fock": 6.7, "MP2": 5.5, "CCSD(T)": 5.6}, {"member": "Sr", "r²SCAN": 4.7, "LDA": 3.9, "PBE0": 4.7, "ωB97M-V": 5.1, "Hartree–Fock": 6.3, "MP2": 5.2, "CCSD(T)": 5.3}, {"member": "Y", "r²SCAN": 3.1, "LDA": 2.4, "PBE0": 3.2, "ωB97M-V": 3.5, "Hartree–Fock": 4.6, "MP2": 3.5, "CCSD(T)": 3.7}, {"member": "Zr", "r²SCAN": 1.5, "LDA": 0.7, "PBE0": 1.5, "ωB97M-V": 1.7, "Hartree–Fock": 2.9, "MP2": 1.6, "CCSD(T)": 1.9}, {"member": "Nb", "r²SCAN": 0.1, "LDA": -0.7, "PBE0": 0.1, "ωB97M-V": 0.2, "Hartree–Fock": 1.6, "MP2": 0.1, "CCSD(T)": 0.4}, {"member": "Mo", "r²SCAN": -1.1, "LDA": -1.9, "PBE0": -1.1, "ωB97M-V": -1.0, "Hartree–Fock": 0.6, "MP2": -1.1, "CCSD(T)": -0.8}, {"member": "Tc", "r²SCAN": -2.8, "LDA": -3.5, "PBE0": -2.8, "ωB97M-V": -2.7, "Hartree–Fock": -1.1, "MP2": -2.8, "CCSD(T)": -2.4}, {"member": "Ru", "r²SCAN": -4.1, "LDA": -4.8, "PBE0": -4.1, "ωB97M-V": -4.0, "Hartree–Fock": -2.7, "MP2": -4.2, "CCSD(T)": -3.8}, {"member": "Rh", "r²SCAN": -4.9, "LDA": -5.6, "PBE0": -4.9, "ωB97M-V": -4.8, "Hartree–Fock": -3.6, "MP2": -5.1, "CCSD(T)": -4.7}, {"member": "Pd", "r²SCAN": -4.3, "LDA": -4.8, "PBE0": -4.2, "ωB97M-V": -4.0, "Hartree–Fock": -3.4, "MP2": -4.3, "CCSD(T)": -4.1}, {"member": "Ag", "r²SCAN": -2.8, "LDA": -3.3, "PBE0": -2.7, "ωB97M-V": -2.6, "Hartree–Fock": -1.8, "MP2": -2.7, "CCSD(T)": -2.6}, {"member": "Cd", "r²SCAN": -0.4, "LDA": -0.9, "PBE0": -0.4, "ωB97M-V": -0.2, "Hartree–Fock": 0.5, "MP2": -0.3, "CCSD(T)": -0.1}, {"member": "In", "r²SCAN": 1.2, "LDA": 0.6, "PBE0": 1.2, "ωB97M-V": 1.4, "Hartree–Fock": 2.2, "MP2": 1.3, "CCSD(T)": 1.5}, {"member": "Sn", "r²SCAN": 2.9, "LDA": 2.2, "PBE0": 2.9, "ωB97M-V": 3.0, "Hartree–Fock": 4.0, "MP2": 3.0, "CCSD(T)": 3.1}, {"member": "Sb", "r²SCAN": 4.2, "LDA": 3.4, "PBE0": 4.1, "ωB97M-V": 4.3, "Hartree–Fock": 5.5, "MP2": 4.3, "CCSD(T)": 4.4}, {"member": "Te", "r²SCAN": 5.2, "LDA": 4.5, "PBE0": 5.2, "ωB97M-V": 5.4, "Hartree–Fock": 6.5, "MP2": 5.3, "CCSD(T)": 5.5}, {"member": "I", "r²SCAN": 6.4, "LDA": 5.7, "PBE0": 6.4, "ωB97M-V": 6.7, "Hartree–Fock": 7.7, "MP2": 6.7, "CCSD(T)": 6.8}, {"member": "Xe", "r²SCAN": 8.2, "LDA": 7.4, "PBE0": 8.2, "ωB97M-V": 8.5, "Hartree–Fock": 9.7, "MP2": 8.5, "CCSD(T)": 8.7}, {"member": "Ba", "r²SCAN": 6.4, "LDA": 5.7, "PBE0": 6.6, "ωB97M-V": 6.8, "Hartree–Fock": 8.5, "MP2": 7.2, "CCSD(T)": 7.3}, {"member": "La", "r²SCAN": 3.9, "LDA": 3.1, "PBE0": 4.1, "ωB97M-V": 4.3, "Hartree–Fock": 6.3, "MP2": 4.7, "CCSD(T)": 4.9}, {"member": "Lu", "r²SCAN": -5.3, "LDA": -5.8, "PBE0": -5.0, "ωB97M-V": -4.8, "Hartree–Fock": -3.3, "MP2": -5.7, "CCSD(T)": -4.9}, {"member": "Hf", "r²SCAN": -5.1, "LDA": -5.7, "PBE0": -4.9, "ωB97M-V": -4.7, "Hartree–Fock": -3.3, "MP2": -5.4, "CCSD(T)": -4.7}, {"member": "Ta", "r²SCAN": -5.3, "LDA": -6.0, "PBE0": -5.1, "ωB97M-V": -4.9, "Hartree–Fock": -3.7, "MP2": -5.6, "CCSD(T)": -5.0}, {"member": "W", "r²SCAN": -5.5, "LDA": -6.2, "PBE0": -5.4, "ωB97M-V": -5.3, "Hartree–Fock": -3.8, "MP2": -5.8, "CCSD(T)": -5.4}, {"member": "Re", "r²SCAN": -6.1, "LDA": -6.7, "PBE0": -6.0, "ωB97M-V": -5.8, "Hartree–Fock": -4.4, "MP2": -6.3, "CCSD(T)": -5.8}, {"member": "Os", "r²SCAN": -6.7, "LDA": -7.4, "PBE0": -6.6, "ωB97M-V": -6.5, "Hartree–Fock": -5.3, "MP2": -7.0, "CCSD(T)": -6.5}, {"member": "Ir", "r²SCAN": -7.1, "LDA": -7.8, "PBE0": -7.1, "ωB97M-V": -7.0, "Hartree–Fock": -5.9, "MP2": -7.5, "CCSD(T)": -7.0}, {"member": "Pt", "r²SCAN": -6.5, "LDA": -7.0, "PBE0": -6.4, "ωB97M-V": -6.3, "Hartree–Fock": -5.5, "MP2": -6.7, "CCSD(T)": -6.4}, {"member": "Au", "r²SCAN": -4.9, "LDA": -5.5, "PBE0": -4.9, "ωB97M-V": -4.8, "Hartree–Fock": -4.0, "MP2": -4.9, "CCSD(T)": -4.7}, {"member": "Hg", "r²SCAN": -2.5, "LDA": -3.1, "PBE0": -2.5, "ωB97M-V": -2.4, "Hartree–Fock": -1.7, "MP2": -2.4, "CCSD(T)": -2.3}, {"member": "Tl", "r²SCAN": -1.1, "LDA": -1.7, "PBE0": -1.1, "ωB97M-V": -1.0, "Hartree–Fock": -0.2, "MP2": -1.0, "CCSD(T)": -0.8}, {"member": "Pb", "r²SCAN": 0.5, "LDA": -0.2, "PBE0": 0.4, "ωB97M-V": 0.6, "Hartree–Fock": 1.5, "MP2": 0.5, "CCSD(T)": 0.7}, {"member": "Bi", "r²SCAN": 1.8, "LDA": 1.1, "PBE0": 1.8, "ωB97M-V": 1.9, "Hartree–Fock": 3.0, "MP2": 1.9, "CCSD(T)": 2.1}], "agreement": {"margin": 0.5, "all methods but Hartree–Fock": {"on_each_member's_sign": {"agree": 61, "disagree": 0, "too_close_to_tell": 7}, "on_each_pair's_order": {"agree": 2104, "disagree": 0, "too_close_to_tell": 174}}, "all methods": {"on_each_member's_sign": {"agree": 58, "disagree": 3, "too_close_to_tell": 7}, "on_each_pair's_order": {"agree": 2050, "disagree": 11, "too_close_to_tell": 217}}, "LDA against r²SCAN": {"on_each_member's_sign": {"agree": 62, "disagree": 0, "too_close_to_tell": 6}, "on_each_pair's_order": {"agree": 2129, "disagree": 0, "too_close_to_tell": 149}, "mean_difference": -0.699, "mean_absolute_difference_as_percent_of_the_mean_size": 16.0, "mean_absolute_difference_in_changes_between_members_as_percent_of_their_mean_size": 2.9}, "PBE0 against r²SCAN": {"on_each_member's_sign": {"agree": 64, "disagree": 0, "too_close_to_tell": 4}, "on_each_pair's_order": {"agree": 2135, "disagree": 0, "too_close_to_tell": 143}, "mean_difference": 0.0574, "mean_absolute_difference_as_percent_of_the_mean_size": 1.5, "mean_absolute_difference_in_changes_between_members_as_percent_of_their_mean_size": 1.5}, "ωB97M-V against r²SCAN": {"on_each_member's_sign": {"agree": 63, "disagree": 0, "too_close_to_tell": 5}, "on_each_pair's_order": {"agree": 2122, "disagree": 0, "too_close_to_tell": 156}, "mean_difference": 0.213, "mean_absolute_difference_as_percent_of_the_mean_size": 5.0, "mean_absolute_difference_in_changes_between_members_as_percent_of_their_mean_size": 2.5}, "MP2 against r²SCAN": {"on_each_member's_sign": {"agree": 64, "disagree": 0, "too_close_to_tell": 4}, "on_each_pair's_order": {"agree": 2129, "disagree": 0, "too_close_to_tell": 149}, "mean_difference": 0.0912, "mean_absolute_difference_as_percent_of_the_mean_size": 5.0, "mean_absolute_difference_in_changes_between_members_as_percent_of_their_mean_size": 4.9}, "CCSD(T) against r²SCAN": {"on_each_member's_sign": {"agree": 63, "disagree": 0, "too_close_to_tell": 5}, "on_each_pair's_order": {"agree": 2122, "disagree": 0, "too_close_to_tell": 156}, "mean_difference": 0.331, "mean_absolute_difference_as_percent_of_the_mean_size": 7.6, "mean_absolute_difference_in_changes_between_members_as_percent_of_their_mean_size": 3.2}, "Hartree–Fock against r²SCAN": {"on_each_member's_sign": {"agree": 60, "disagree": 2, "too_close_to_tell": 6}, "on_each_pair's_order": {"agree": 2068, "disagree": 1, "too_close_to_tell": 209}, "mean_difference": 1.36, "mean_absolute_difference_as_percent_of_the_mean_size": 31.1, "mean_absolute_difference_in_changes_between_members_as_percent_of_their_mean_size": 8.8}}}, {"quantity": "the closest approach at 1000 eV, in Å", "methods_and_checks": [{"for": ["H", "Li", "Be", "B", "C", "N", "O", "F", "Ne", "Na", "Mg", "Al", "Si", "P", "S", "Cl", "Ar", "K", "Ca", "Sc", "Ti", "V", "Cr", "Mn", "Fe", "Co", "Ni", "Cu", "Zn", "Ga", "Ge", "As", "Se", "Br", "Kr", "Rb", "Sr", "Y", "Zr", "Nb", "Mo", "Ru", "Rh", "Pd", "Ag", "Cd", "In", "Sn", "Sb", "Te", "I", "Xe", "Ba", "La", "Lu", "Hf", "Ta", "W", "Re", "Os", "Ir", "Pt", "Au", "Hg", "Tl", "Pb", "Bi"], "about": "All-electron calculations in PySCF, spin-unrestricted, with scalar relativity (spin-free X2C), Gaussian nuclei, density fitting and no spin–orbit coupling. The basis is Dyall's uncontracted all-electron triple-zeta one, to which we added even-tempered diffuse functions, and d and f functions in its gaps. It has no counterpoise correction. Of the functionals, r²SCAN is the main one, and only ωB97M-V has a term for dispersion. At each distance r²SCAN searched the spins and the numbers of filled σ, π, δ and φ orbitals, in the like double-zeta basis, with real orbitals and the symmetry C2v. It moved one electron at a time, tried the neighbouring distances' configurations and orbitals, and tried opposite spins on the two atoms. The other methods ranked up to twelve of its configurations within 2 eV of its lowest, in that basis. Its own lowest few and each of theirs were then run in the triple-zeta basis, where each method gives its lowest. They all start from r²SCAN's orbitals, so they can miss a state that it puts higher or lacks, as where Hartree–Fock would part the two spins further, or slide into another of the same symmetry. No solution's stability was tested, so one may be a saddle point, and too high. For each free atom, up to eight within 2 eV were run in every method. A d-block atom was also run from every high-spin filling of its s and d orbitals, and of their hybrids. Under about 100 eV, Hartree–Fock then made a like search of its own for the pair, and gives the lower of its two results. MP2 and CCSD(T) weren't run on that search's states. The turning point of a head-on collision with that energy in the centre-of-mass frame, by interpolating each method's energies. MP2 and CCSD(T) freeze the inner shells of heavy pairs. Hartree–Fock has no correlation, so it's also tallied apart. Pairs of noble gases missed our check against 26 curves of 14 pairs, which were fitted to the scattering of fast beams between 1954 and 1974, and mostly come from one review (Leonas, Sov. Phys. Usp. 15, 266 (1973)). At the middles of those curves, from 0.4 to 78 eV, r²SCAN's closest approach is off by a mean 5.4% (the mark was 5%, the signed mean is +3.7% and the worst 13%), CCSD(T)'s by 5.4% and the ZBL formula's by 9.7%. In its changes between pairs, of a mean 0.61 Å, r²SCAN is off by 21% (the mark was a third), with the right sign in 219 of the 222 over 0.1 Å. Other pairs are unchecked."}, {"for": ["Tc"], "about": "All-electron calculations in PySCF, spin-unrestricted, with scalar relativity (spin-free X2C), Gaussian nuclei, density fitting and no spin–orbit coupling. The basis is Dyall's uncontracted all-electron triple-zeta one, to which we added even-tempered diffuse functions, and d and f functions in its gaps. It has no counterpoise correction. Of the functionals, r²SCAN is the main one, and only ωB97M-V has a term for dispersion. At each distance r²SCAN searched the spins and the numbers of filled σ, π, δ and φ orbitals, in the like double-zeta basis, with real orbitals and the symmetry C2v. It moved one electron at a time, tried the neighbouring distances' configurations and orbitals, and tried opposite spins on the two atoms. The other methods ranked up to twelve of its configurations within 2 eV of its lowest, in that basis. Its own lowest few and each of theirs were then run in the triple-zeta basis, where each method gives its lowest. They all start from r²SCAN's orbitals, so they can miss a state that it puts higher or lacks, as where Hartree–Fock would part the two spins further, or slide into another of the same symmetry. No solution's stability was tested, so one may be a saddle point, and too high. For each free atom, up to eight within 2 eV were run in every method. A d-block atom was also run from every high-spin filling of its s and d orbitals, and of their hybrids. Under about 100 eV, Hartree–Fock then made a like search of its own for the pair, and gives the lower of its two results. MP2 and CCSD(T) weren't run on that search's states. Since r²SCAN doesn't keep Tc's d⁵s², every method, with MP2 and CCSD(T), was also run under about 15 eV from the free atoms' Hartree–Fock orbitals, with Tc in that state and any spins opposed, and gives its lowest result. The turning point of a head-on collision with that energy in the centre-of-mass frame, by interpolating each method's energies. MP2 and CCSD(T) freeze the inner shells of heavy pairs. Hartree–Fock has no correlation, so it's also tallied apart. Pairs of noble gases missed our check against 26 curves of 14 pairs, which were fitted to the scattering of fast beams between 1954 and 1974, and mostly come from one review (Leonas, Sov. Phys. Usp. 15, 266 (1973)). At the middles of those curves, from 0.4 to 78 eV, r²SCAN's closest approach is off by a mean 5.4% (the mark was 5%, the signed mean is +3.7% and the worst 13%), CCSD(T)'s by 5.4% and the ZBL formula's by 9.7%. In its changes between pairs, of a mean 0.61 Å, r²SCAN is off by 21% (the mark was a third), with the right sign in 219 of the 222 over 0.1 Å. Other pairs are unchecked."}], "members": [{"member": "H", "r²SCAN": 0.13, "LDA": 0.13, "PBE0": 0.13, "ωB97M-V": 0.13, "Hartree–Fock": 0.13, "MP2": 0.13, "CCSD(T)": 0.13}, {"member": "Li", "r²SCAN": 0.244, "LDA": 0.243, "PBE0": 0.244, "ωB97M-V": 0.244, "Hartree–Fock": 0.244, "MP2": 0.244, "CCSD(T)": 0.244}, {"member": "Be", "r²SCAN": 0.276, "LDA": 0.276, "PBE0": 0.276, "ωB97M-V": 0.276, "Hartree–Fock": 0.277, "MP2": 0.276, "CCSD(T)": 0.276}, {"member": "B", "r²SCAN": 0.299, "LDA": 0.298, "PBE0": 0.299, "ωB97M-V": 0.299, "Hartree–Fock": 0.3, "MP2": 0.299, "CCSD(T)": 0.299}, {"member": "C", "r²SCAN": 0.317, "LDA": 0.317, "PBE0": 0.317, "ωB97M-V": 0.317, "Hartree–Fock": 0.318, "MP2": 0.317, "CCSD(T)": 0.318}, {"member": "N", "r²SCAN": 0.334, "LDA": 0.333, "PBE0": 0.334, "ωB97M-V": 0.334, "Hartree–Fock": 0.335, "MP2": 0.334, "CCSD(T)": 0.334}, {"member": "O", "r²SCAN": 0.35, "LDA": 0.349, "PBE0": 0.35, "ωB97M-V": 0.35, "Hartree–Fock": 0.35, "MP2": 0.35, "CCSD(T)": 0.35}, {"member": "F", "r²SCAN": 0.366, "LDA": 0.365, "PBE0": 0.366, "ωB97M-V": 0.366, "Hartree–Fock": 0.367, "MP2": 0.366, "CCSD(T)": 0.366}, {"member": "Ne", "r²SCAN": 0.384, "LDA": 0.383, "PBE0": 0.384, "ωB97M-V": 0.384, "Hartree–Fock": 0.385, "MP2": 0.384, "CCSD(T)": 0.384}, {"member": "Na", "r²SCAN": 0.401, "LDA": 0.4, "PBE0": 0.401, "ωB97M-V": 0.401, "Hartree–Fock": 0.402, "MP2": 0.401, "CCSD(T)": 0.401}, {"member": "Mg", "r²SCAN": 0.415, "LDA": 0.414, "PBE0": 0.415, "ωB97M-V": 0.415, "Hartree–Fock": 0.416, "MP2": 0.415, "CCSD(T)": 0.415}, {"member": "Al", "r²SCAN": 0.424, "LDA": 0.423, "PBE0": 0.423, "ωB97M-V": 0.424, "Hartree–Fock": 0.425, "MP2": 0.424, "CCSD(T)": 0.424}, {"member": "Si", "r²SCAN": 0.431, "LDA": 0.429, "PBE0": 0.43, "ωB97M-V": 0.431, "Hartree–Fock": 0.432, "MP2": 0.431, "CCSD(T)": 0.431}, {"member": "P", "r²SCAN": 0.437, "LDA": 0.436, "PBE0": 0.437, "ωB97M-V": 0.437, "Hartree–Fock": 0.438, "MP2": 0.437, "CCSD(T)": 0.437}, {"member": "S", "r²SCAN": 0.445, "LDA": 0.444, "PBE0": 0.445, "ωB97M-V": 0.445, "Hartree–Fock": 0.446, "MP2": 0.445, "CCSD(T)": 0.445}, {"member": "Cl", "r²SCAN": 0.453, "LDA": 0.452, "PBE0": 0.453, "ωB97M-V": 0.453, "Hartree–Fock": 0.454, "MP2": 0.453, "CCSD(T)": 0.453}, {"member": "Ar", "r²SCAN": 0.462, "LDA": 0.461, "PBE0": 0.462, "ωB97M-V": 0.462, "Hartree–Fock": 0.463, "MP2": 0.462, "CCSD(T)": 0.462}, {"member": "K", "r²SCAN": 0.469, "LDA": 0.467, "PBE0": 0.469, "ωB97M-V": 0.469, "Hartree–Fock": 0.47, "MP2": 0.469, "CCSD(T)": 0.469}, {"member": "Ca", "r²SCAN": 0.473, "LDA": 0.472, "PBE0": 0.474, "ωB97M-V": 0.474, "Hartree–Fock": 0.475, "MP2": 0.474, "CCSD(T)": 0.474}, {"member": "Sc", "r²SCAN": 0.477, "LDA": 0.475, "PBE0": 0.477, "ωB97M-V": 0.477, "Hartree–Fock": 0.478, "MP2": 0.477, "CCSD(T)": 0.477}, {"member": "Ti", "r²SCAN": 0.479, "LDA": 0.477, "PBE0": 0.479, "ωB97M-V": 0.479, "Hartree–Fock": 0.481, "MP2": 0.479, "CCSD(T)": 0.48}, {"member": "V", "r²SCAN": 0.481, "LDA": 0.479, "PBE0": 0.481, "ωB97M-V": 0.481, "Hartree–Fock": 0.482, "MP2": 0.481, "CCSD(T)": 0.481}, {"member": "Cr", "r²SCAN": 0.484, "LDA": 0.482, "PBE0": 0.483, "ωB97M-V": 0.484, "Hartree–Fock": 0.485, "MP2": 0.484, "CCSD(T)": 0.484}, {"member": "Mn", "r²SCAN": 0.487, "LDA": 0.486, "PBE0": 0.487, "ωB97M-V": 0.487, "Hartree–Fock": 0.488, "MP2": 0.487, "CCSD(T)": 0.487}, {"member": "Fe", "r²SCAN": 0.491, "LDA": 0.49, "PBE0": 0.491, "ωB97M-V": 0.492, "Hartree–Fock": 0.492, "MP2": 0.492, "CCSD(T)": 0.492}, {"member": "Co", "r²SCAN": 0.497, "LDA": 0.496, "PBE0": 0.497, "ωB97M-V": 0.497, "Hartree–Fock": 0.498, "MP2": 0.497, "CCSD(T)": 0.497}, {"member": "Ni", "r²SCAN": 0.502, "LDA": 0.501, "PBE0": 0.502, "ωB97M-V": 0.502, "Hartree–Fock": 0.503, "MP2": 0.502, "CCSD(T)": 0.502}, {"member": "Cu", "r²SCAN": 0.507, "LDA": 0.507, "PBE0": 0.507, "ωB97M-V": 0.508, "Hartree–Fock": 0.508, "MP2": 0.508, "CCSD(T)": 0.508}, {"member": "Zn", "r²SCAN": 0.513, "LDA": 0.512, "PBE0": 0.513, "ωB97M-V": 0.514, "Hartree–Fock": 0.514, "MP2": 0.514, "CCSD(T)": 0.514}, {"member": "Ga", "r²SCAN": 0.518, "LDA": 0.517, "PBE0": 0.518, "ωB97M-V": 0.518, "Hartree–Fock": 0.519, "MP2": 0.519, "CCSD(T)": 0.519}, {"member": "Ge", "r²SCAN": 0.523, "LDA": 0.522, "PBE0": 0.523, "ωB97M-V": 0.523, "Hartree–Fock": 0.523, "MP2": 0.523, "CCSD(T)": 0.523}, {"member": "As", "r²SCAN": 0.527, "LDA": 0.526, "PBE0": 0.527, "ωB97M-V": 0.527, "Hartree–Fock": 0.528, "MP2": 0.527, "CCSD(T)": 0.527}, {"member": "Se", "r²SCAN": 0.532, "LDA": 0.53, "PBE0": 0.531, "ωB97M-V": 0.532, "Hartree–Fock": 0.532, "MP2": 0.532, "CCSD(T)": 0.532}, {"member": "Br", "r²SCAN": 0.536, "LDA": 0.535, "PBE0": 0.536, "ωB97M-V": 0.537, "Hartree–Fock": 0.537, "MP2": 0.537, "CCSD(T)": 0.537}, {"member": "Kr", "r²SCAN": 0.542, "LDA": 0.541, "PBE0": 0.542, "ωB97M-V": 0.542, "Hartree–Fock": 0.543, "MP2": 0.542, "CCSD(T)": 0.542}, {"member": "Rb", "r²SCAN": 0.545, "LDA": 0.544, "PBE0": 0.545, "ωB97M-V": 0.546, "Hartree–Fock": 0.547, "MP2": 0.546, "CCSD(T)": 0.546}, {"member": "Sr", "r²SCAN": 0.549, "LDA": 0.548, "PBE0": 0.549, "ωB97M-V": 0.55, "Hartree–Fock": 0.551, "MP2": 0.55, "CCSD(T)": 0.55}, {"member": "Y", "r²SCAN": 0.553, "LDA": 0.552, "PBE0": 0.553, "ωB97M-V": 0.554, "Hartree–Fock": 0.555, "MP2": 0.554, "CCSD(T)": 0.554}, {"member": "Zr", "r²SCAN": 0.557, "LDA": 0.556, "PBE0": 0.557, "ωB97M-V": 0.557, "Hartree–Fock": 0.558, "MP2": 0.558, "CCSD(T)": 0.558}, {"member": "Nb", "r²SCAN": 0.561, "LDA": 0.56, "PBE0": 0.561, "ωB97M-V": 0.561, "Hartree–Fock": 0.563, "MP2": 0.561, "CCSD(T)": 0.562}, {"member": "Mo", "r²SCAN": 0.565, "LDA": 0.563, "PBE0": 0.564, "ωB97M-V": 0.565, "Hartree–Fock": 0.566, "MP2": 0.565, "CCSD(T)": 0.565}, {"member": "Tc", "r²SCAN": 0.567, "LDA": 0.566, "PBE0": 0.567, "ωB97M-V": 0.567, "Hartree–Fock": 0.569, "MP2": 0.568, "CCSD(T)": 0.568}, {"member": "Ru", "r²SCAN": 0.571, "LDA": 0.569, "PBE0": 0.571, "ωB97M-V": 0.571, "Hartree–Fock": 0.572, "MP2": 0.571, "CCSD(T)": 0.571}, {"member": "Rh", "r²SCAN": 0.575, "LDA": 0.573, "PBE0": 0.575, "ωB97M-V": 0.575, "Hartree–Fock": 0.576, "MP2": 0.575, "CCSD(T)": 0.575}, {"member": "Pd", "r²SCAN": 0.58, "LDA": 0.578, "PBE0": 0.58, "ωB97M-V": 0.58, "Hartree–Fock": 0.581, "MP2": 0.58, "CCSD(T)": 0.58}, {"member": "Ag", "r²SCAN": 0.585, "LDA": 0.584, "PBE0": 0.585, "ωB97M-V": 0.586, "Hartree–Fock": 0.587, "MP2": 0.586, "CCSD(T)": 0.586}, {"member": "Cd", "r²SCAN": 0.591, "LDA": 0.589, "PBE0": 0.591, "ωB97M-V": 0.591, "Hartree–Fock": 0.592, "MP2": 0.591, "CCSD(T)": 0.592}, {"member": "In", "r²SCAN": 0.595, "LDA": 0.593, "PBE0": 0.595, "ωB97M-V": 0.595, "Hartree–Fock": 0.597, "MP2": 0.596, "CCSD(T)": 0.596}, {"member": "Sn", "r²SCAN": 0.598, "LDA": 0.597, "PBE0": 0.598, "ωB97M-V": 0.599, "Hartree–Fock": 0.6, "MP2": 0.599, "CCSD(T)": 0.599}, {"member": "Sb", "r²SCAN": 0.601, "LDA": 0.6, "PBE0": 0.601, "ωB97M-V": 0.601, "Hartree–Fock": 0.603, "MP2": 0.602, "CCSD(T)": 0.602}, {"member": "Te", "r²SCAN": 0.603, "LDA": 0.601, "PBE0": 0.603, "ωB97M-V": 0.603, "Hartree–Fock": 0.605, "MP2": 0.604, "CCSD(T)": 0.604}, {"member": "I", "r²SCAN": 0.605, "LDA": 0.603, "PBE0": 0.605, "ωB97M-V": 0.605, "Hartree–Fock": 0.607, "MP2": 0.606, "CCSD(T)": 0.606}, {"member": "Xe", "r²SCAN": 0.606, "LDA": 0.605, "PBE0": 0.606, "ωB97M-V": 0.607, "Hartree–Fock": 0.609, "MP2": 0.608, "CCSD(T)": 0.608}, {"member": "Ba", "r²SCAN": 0.606, "LDA": 0.604, "PBE0": 0.606, "ωB97M-V": 0.606, "Hartree–Fock": 0.608, "MP2": 0.607, "CCSD(T)": 0.607}, {"member": "La", "r²SCAN": 0.604, "LDA": 0.602, "PBE0": 0.604, "ωB97M-V": 0.604, "Hartree–Fock": 0.606, "MP2": 0.605, "CCSD(T)": 0.605}, {"member": "Lu", "r²SCAN": 0.595, "LDA": 0.594, "PBE0": 0.595, "ωB97M-V": 0.596, "Hartree–Fock": 0.596, "MP2": 0.595, "CCSD(T)": 0.595}, {"member": "Hf", "r²SCAN": 0.599, "LDA": 0.597, "PBE0": 0.599, "ωB97M-V": 0.599, "Hartree–Fock": 0.599, "MP2": 0.598, "CCSD(T)": 0.599}, {"member": "Ta", "r²SCAN": 0.602, "LDA": 0.601, "PBE0": 0.602, "ωB97M-V": 0.602, "Hartree–Fock": 0.603, "MP2": 0.602, "CCSD(T)": 0.602}, {"member": "W", "r²SCAN": 0.606, "LDA": 0.604, "PBE0": 0.606, "ωB97M-V": 0.606, "Hartree–Fock": 0.607, "MP2": 0.605, "CCSD(T)": 0.606}, {"member": "Re", "r²SCAN": 0.609, "LDA": 0.608, "PBE0": 0.609, "ωB97M-V": 0.609, "Hartree–Fock": 0.61, "MP2": 0.609, "CCSD(T)": 0.609}, {"member": "Os", "r²SCAN": 0.613, "LDA": 0.611, "PBE0": 0.612, "ωB97M-V": 0.613, "Hartree–Fock": 0.614, "MP2": 0.612, "CCSD(T)": 0.613}, {"member": "Ir", "r²SCAN": 0.617, "LDA": 0.615, "PBE0": 0.617, "ωB97M-V": 0.617, "Hartree–Fock": 0.618, "MP2": 0.616, "CCSD(T)": 0.617}, {"member": "Pt", "r²SCAN": 0.621, "LDA": 0.62, "PBE0": 0.621, "ωB97M-V": 0.622, "Hartree–Fock": 0.623, "MP2": 0.621, "CCSD(T)": 0.621}, {"member": "Au", "r²SCAN": 0.627, "LDA": 0.625, "PBE0": 0.627, "ωB97M-V": 0.627, "Hartree–Fock": 0.628, "MP2": 0.627, "CCSD(T)": 0.627}, {"member": "Hg", "r²SCAN": 0.632, "LDA": 0.631, "PBE0": 0.632, "ωB97M-V": 0.632, "Hartree–Fock": 0.633, "MP2": 0.633, "CCSD(T)": 0.633}, {"member": "Tl", "r²SCAN": 0.637, "LDA": 0.635, "PBE0": 0.637, "ωB97M-V": 0.637, "Hartree–Fock": 0.638, "MP2": 0.637, "CCSD(T)": 0.637}, {"member": "Pb", "r²SCAN": 0.641, "LDA": 0.639, "PBE0": 0.641, "ωB97M-V": 0.641, "Hartree–Fock": 0.642, "MP2": 0.641, "CCSD(T)": 0.641}, {"member": "Bi", "r²SCAN": 0.644, "LDA": 0.643, "PBE0": 0.644, "ωB97M-V": 0.645, "Hartree–Fock": 0.646, "MP2": 0.645, "CCSD(T)": 0.645}], "agreement": {"margin": 0.005, "all methods but Hartree–Fock": {"on_each_member's_sign": {"agree": 68, "disagree": 0}, "on_each_pair's_order": {"agree": 2185, "disagree": 0, "too_close_to_tell": 93}}, "all methods": {"on_each_member's_sign": {"agree": 68, "disagree": 0}, "on_each_pair's_order": {"agree": 2185, "disagree": 0, "too_close_to_tell": 93}}, "LDA against r²SCAN": {"on_each_member's_sign": {"agree": 68, "disagree": 0}, "on_each_pair's_order": {"agree": 2191, "disagree": 0, "too_close_to_tell": 87}, "mean_difference": -0.00129, "mean_absolute_difference_as_percent_of_the_mean_size": 0.3, "mean_absolute_difference_in_changes_between_members_as_percent_of_their_mean_size": 0.5}, "PBE0 against r²SCAN": {"on_each_member's_sign": {"agree": 68, "disagree": 0}, "on_each_pair's_order": {"agree": 2195, "disagree": 0, "too_close_to_tell": 83}, "mean_difference": -7.35e-05, "mean_absolute_difference_as_percent_of_the_mean_size": 0.0, "mean_absolute_difference_in_changes_between_members_as_percent_of_their_mean_size": 0.2}, "ωB97M-V against r²SCAN": {"on_each_member's_sign": {"agree": 68, "disagree": 0}, "on_each_pair's_order": {"agree": 2189, "disagree": 0, "too_close_to_tell": 89}, "mean_difference": 0.000206, "mean_absolute_difference_as_percent_of_the_mean_size": 0.0, "mean_absolute_difference_in_changes_between_members_as_percent_of_their_mean_size": 0.3}, "MP2 against r²SCAN": {"on_each_member's_sign": {"agree": 68, "disagree": 0}, "on_each_pair's_order": {"agree": 2189, "disagree": 0, "too_close_to_tell": 89}, "mean_difference": 0.000279, "mean_absolute_difference_as_percent_of_the_mean_size": 0.1, "mean_absolute_difference_in_changes_between_members_as_percent_of_their_mean_size": 0.5}, "CCSD(T) against r²SCAN": {"on_each_member's_sign": {"agree": 68, "disagree": 0}, "on_each_pair's_order": {"agree": 2192, "disagree": 0, "too_close_to_tell": 86}, "mean_difference": 0.000397, "mean_absolute_difference_as_percent_of_the_mean_size": 0.1, "mean_absolute_difference_in_changes_between_members_as_percent_of_their_mean_size": 0.4}, "Hartree–Fock against r²SCAN": {"on_each_member's_sign": {"agree": 68, "disagree": 0}, "on_each_pair's_order": {"agree": 2192, "disagree": 0, "too_close_to_tell": 86}, "mean_difference": 0.00119, "mean_absolute_difference_as_percent_of_the_mean_size": 0.2, "mean_absolute_difference_in_changes_between_members_as_percent_of_their_mean_size": 0.5}}}]}